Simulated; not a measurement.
{"material": "amorphous SiO₂/largely crystalline HfO₂ with an oxide layer of 75% In and 25% Lu", "family": "dipole layers between amorphous silica and largely crystalline hafnia", "design": {"dopant": "In", "codopant": "Lu", "share": 25}, "added_cations_1e14_per_cm2": {"In": 5.44, "Lu": 1.81}, "method": "Learned potentials made this structure. NEP89 quenched the two films, and PET-MAD relaxed them, and then, with every mass set to 25 u, melted the middle of the stack at 5000 K, held it at 3200 K for 4.5 ps, cooled it to 1400 K in 9 ps and then to 100 K, and relaxed it. r²SCAN at 500 eV (PAW, Γ point, dipole correction) then relaxed it for up to 12 steps, towards 0.12 eV/Å. Atoms tagged 0 stayed where the potentials put them, and those tagged 2 moved as one body. The undoped stacks' and crystalline oxides' values were calculated beforehand in the DFT code, with the same PAW files. A threshold shift is the vacuum step of a blank, which is the same stack with a layer of HfO₂, less this stack's.", "check_against_measurements": "This method missed its check: for six elements, differences between mean shifts were 0.32 V off, where 0.25 was allowed and predicting no change gives 0.44. That supports a large change's direction, and not its size. The other quantities are unchecked. No measured shift was compared for In. No measured shift was compared for Lu.", "limits": "There is no silicon channel, gate metal or fixed charge, and the layer was put at the interface by hand. The potentials have no explicit long-range electrostatics. PET-MAD's energies favour large dipoles more than r²SCAN's do, so it probably exaggerates differences between layers. The slab's free faces can set its gap. The melt's height is fixed by an assumed volume for each oxide, which the added thickness mostly repeats.", "note": "This is one small glass. Its step scatters from glass to glass by 0.6 to 1.2 V, depending on the layer, so only the mean of many is a prediction. A state's shares are as the DFT code divides it among the atoms, and another division would give other shares.", "zero_of_the_shifts": "The blank only adds HfO₂ to HfO₂, which should shift nothing, yet its vacuum step lies 0.26 ± 0.05 V from that of the stack with no layer, for an unknown cause. So the zero of these shifts is unsure by about that much, and those from the blank were mostly more negative than the measured ones. This layer's mean shift is negative from the blank and positive from the stack with no layer, so the calculation doesn't show which way it moves a threshold.", "threshold_shift_of_all_cells_V": {"mean": -0.205, "standard_error": 0.072, "cells": 127, "mean_from_the_stack_with_no_layer": 0.057}, "r2SCAN": {"vacuum_step_hafnia_less_silica_eV": -0.9, "slab_gap_eV": 2.732, "highest_filled_state_shares": {"O": 0.96, "Si": 0.0, "Hf": 0.04, "In": 0.0, "Lu": 0.0}, "lowest_empty_state_shares": {"O": 0.56, "Si": 0.03, "Hf": 0.06, "In": 0.34, "Lu": 0.01}, "threshold_shift_V": -0.562, "largest_force_left_eV_per_angstrom": 0.06, "dopants": {"In": {"effective_coordination_number": 5.15, "oxygen_bond_angstrom": 2.162, "share_of_its_oxygens_on_Si": 0.41, "share_of_its_oxygens_on_Hf": 0.64}, "Lu": {"effective_coordination_number": 5.67, "oxygen_bond_angstrom": 2.223, "share_of_its_oxygens_on_Si": 0.5, "share_of_its_oxygens_on_Hf": 0.67}}, "Si_O_Si_bridges": 41, "oxygens_on_one_Si": 15, "O_O_bonds": 0}, "structure_from_the_learned_potentials": {"cell_angstrom": [10.5, 10.5, 29.0], "elements": "O Si O O O O O O O O O O O Si Si Si O O Si Si O O O O Si Si O Si Si O Si O Si O O O O Si O Si Si O O O Si O O O O O Si O O O O O O O Si O Si O Si O O Si Si Si Si O O O Hf O O Hf Hf O O O O O O O O O O O O Hf O O O Hf O Hf O O O O O O Hf O Hf O O Hf Hf Hf O O Hf O O O Hf Hf O O O O Hf O Hf Hf O Hf O Hf O Hf O O Hf Hf O O O Hf O O O Hf In In Lu O O Lu O In O O In O In O O O In O O O", "tags": "01100111000100001100110111110001100100111000001010010110000111100011001111121122222111212221111211212221112211212222112211212122112221122211121211111111111111111111", "positions_angstrom": [[9.02, 7.674, 6.272], [9.96, 7.36, 11.507], [0.514, 8.519, 12.049], [6.569, 7.898, 8.881], [5.704, 0.952, 7.923], [2.821, 2.042, 14.506], [6.773, 7.161, 12.893], [2.473, 1.947, 9.626], [7.184, 9.766, 6.334], [5.627, 4.313, 5.705], [6.888, 3.154, 7.59], [0.976, 2.897, 11.607], [9.786, 10.264, 6.231], [10.114, 6.482, 6.61], [3.222, 9.884, 6.552], [6.782, 3.162, 5.962], [9.528, 6.605, 12.85], [7.285, 7.787, 16.076], [4.653, 4.762, 6.971], [9.652, 3.538, 6.246], [5.68, 6.148, 10.6], [2.678, 7.384, 11.001], [3.261, 10.345, 8.104], [5.725, 2.734, 9.987], [5.486, 7.037, 11.94], [1.914, 6.344, 10.008], [2.061, 9.941, 10.459], [0.283, 7.922, 18.069], [9.175, 4.836, 8.868], [6.327, 1.685, 5.471], [5.993, 0.391, 6.399], [7.056, 9.967, 10.38], [2.119, 8.801, 11.619], [0.166, 2.249, 6.105], [3.303, 5.57, 6.547], [8.803, 1.991, 11.534], [5.41, 5.811, 7.937], [2.508, 6.942, 6.964], [5.119, 8.568, 11.546], [5.042, 2.258, 11.386], [7.786, 8.773, 9.584], [2.224, 7.022, 8.556], [3.272, 8.268, 6.471], [9.987, 6.098, 8.202], [8.67, 9.215, 6.762], [1.891, 0.118, 5.93], [8.704, 7.942, 10.654], [4.352, 3.371, 7.808], [4.844, 0.65, 11.265], [10.084, 5.055, 5.799], [0.534, 0.724, 6.634], [9.628, 4.226, 10.309], [1.067, 7.062, 6.252], [2.683, 9.096, 13.082], [3.625, 3.051, 11.621], [8.748, 9.251, 8.384], [8.274, 3.358, 5.39], [9.363, 3.619, 7.829], [5.638, 2.512, 8.396], [2.275, 4.729, 10.072], [5.938, 9.976, 11.576], [4.342, 6.236, 12.75], [9.759, 3.259, 11.608], [4.597, 10.316, 5.831], [0.81, 0.624, 8.263], [6.348, 6.304, 9.137], [2.319, 3.186, 10.656], [4.057, 6.112, 14.328], [2.168, 0.381, 9.153], [7.698, 5.417, 9.132], [3.701, 9.309, 16.466], [0.386, 6.472, 10.52], [8.816, 5.05, 19.324], [9.729, 3.786, 13.158], [7.148, 8.937, 19.913], [2.044, 1.087, 23.177], [2.227, 0.306, 19.421], [7.667, 5.423, 15.278], [3.793, 7.486, 23.609], [3.793, 10.293, 23.55], [7.292, 10.295, 23.557], [7.295, 2.236, 23.608], [3.794, 5.044, 23.555], [9.184, 1.355, 17.096], [9.231, 3.933, 17.726], [3.813, 3.942, 19.969], [9.034, 5.09, 21.601], [1.891, 1.176, 17.5], [9.042, 7.812, 21.794], [9.043, 1.09, 23.18], [5.542, 10.338, 21.596], [6.644, 1.477, 18.89], [0.972, 7.278, 16.668], [5.596, 10.264, 19.47], [1.753, 3.819, 17.844], [2.044, 6.338, 23.182], [3.697, 5.77, 17.351], [7.599, 10.426, 15.457], [9.032, 10.339, 21.595], [5.792, 3.79, 17.451], [7.291, 5.046, 23.563], [5.542, 5.09, 21.6], [5.545, 1.089, 23.181], [9.623, 7.021, 18.901], [5.525, 3.117, 19.25], [0.609, 1.393, 19.678], [3.793, 2.234, 23.607], [0.294, 3.675, 22.082], [0.216, 2.499, 18.111], [2.087, 4.872, 19.503], [2.041, 5.086, 21.599], [6.662, 10.24, 12.987], [3.795, 8.924, 22.079], [2.044, 2.56, 21.79], [5.544, 7.811, 21.796], [2.041, 10.335, 21.594], [5.754, 5.827, 16.802], [7.08, 1.308, 16.846], [0.291, 10.294, 23.547], [0.294, 7.486, 23.607], [0.205, 4.055, 19.877], [7.269, 2.557, 15.139], [0.294, 8.923, 22.077], [5.019, 1.118, 15.912], [7.294, 3.68, 22.084], [7.659, 8.03, 18.146], [7.295, 7.488, 23.61], [3.794, 3.675, 22.081], [7.396, 5.996, 18.21], [8.13, 7.078, 14.279], [0.295, 2.235, 23.606], [9.042, 6.34, 23.185], [5.546, 2.562, 21.796], [1.725, 6.68, 19.008], [9.625, 10.227, 15.735], [5.545, 6.339, 23.185], [9.044, 2.563, 21.793], [0.292, 5.044, 23.553], [3.832, 9.188, 19.796], [2.851, 0.544, 15.924], [4.097, 1.257, 19.348], [2.043, 7.809, 21.792], [1.308, 9.095, 18.698], [7.293, 8.929, 22.082], [5.008, 2.754, 14.591], [5.696, 9.142, 15.766], [3.361, 7.807, 18.066], [0.488, 3.764, 15.592], [9.568, 8.524, 14.642], [1.197, 8.154, 14.357], [7.276, 3.877, 19.974], [7.875, 1.398, 13.302], [9.526, 8.942, 17.454], [5.497, 7.519, 17.946], [0.881, 2.554, 13.893], [6.456, 9.896, 17.619], [1.844, 5.279, 16.349], [2.44, 6.26, 14.561], [1.188, 10.044, 15.388], [5.923, 2.573, 12.716], [8.918, 3.847, 15.463], [4.615, 4.72, 14.994], [9.805, 1.2, 14.278], [4.946, 7.15, 15.202]]}, "structure_after_r2SCAN": {"cell_angstrom": [10.5, 10.5, 29.0], "elements": "O Si O O O O O O O O O O O Si Si Si O O Si Si O O O O Si Si O Si Si O Si O Si O O O O Si O Si Si O O O Si O O O O O Si O O O O O O O Si O Si O Si O O Si Si Si Si O O O Hf O O Hf Hf O O O O O O O O O O O O Hf O O O Hf O Hf O O O O O O Hf O Hf O O Hf Hf Hf O O Hf O O O Hf Hf O O O O Hf O Hf Hf O Hf O Hf O Hf O O Hf Hf O O O Hf O O O Hf In In Lu O O Lu O In O O In O In O O O In O O O", "tags": "01100111000100001100110111110001100100111000001010010110000111100011001111121122222111212221111211212221112211212222112211212122112221122211121211111111111111111111", "positions_angstrom": [[9.02, 7.674, 6.272], [10.014, 7.403, 11.495], [0.566, 8.591, 11.943], [6.569, 7.898, 8.881], [5.704, 0.952, 7.923], [2.908, 2.356, 14.38], [6.828, 7.308, 12.714], [2.472, 1.944, 9.614], [7.184, 9.766, 6.334], [5.627, 4.313, 5.705], [6.888, 3.154, 7.59], [0.976, 2.94, 11.579], [9.786, 10.264, 6.231], [10.114, 6.482, 6.61], [3.222, 9.884, 6.552], [6.782, 3.162, 5.962], [9.613, 6.782, 12.922], [7.281, 8.214, 15.893], [4.653, 4.762, 6.971], [9.652, 3.538, 6.246], [5.657, 6.131, 10.572], [2.707, 7.362, 10.984], [3.261, 10.345, 8.104], [5.746, 2.754, 9.977], [5.493, 7.094, 11.854], [1.924, 6.333, 10.001], [2.123, 9.941, 10.429], [0.379, 8.206, 17.941], [9.175, 4.836, 8.868], [6.327, 1.685, 5.471], [5.993, 0.391, 6.399], [7.104, 9.932, 10.49], [2.191, 8.802, 11.571], [0.166, 2.249, 6.105], [3.303, 5.57, 6.547], [8.792, 2.031, 11.585], [5.41, 5.811, 7.937], [2.508, 6.942, 6.964], [5.046, 8.603, 11.44], [5.054, 2.3, 11.374], [7.796, 8.766, 9.598], [2.224, 7.022, 8.556], [3.272, 8.268, 6.471], [9.987, 6.098, 8.202], [8.67, 9.215, 6.762], [1.891, 0.118, 5.93], [8.75, 7.918, 10.618], [4.352, 3.371, 7.808], [4.87, 0.693, 11.253], [10.084, 5.055, 5.799], [0.534, 0.724, 6.634], [9.632, 4.22, 10.281], [1.067, 7.062, 6.252], [2.752, 9.149, 13.013], [3.636, 3.086, 11.575], [8.748, 9.251, 8.384], [8.274, 3.358, 5.39], [9.363, 3.619, 7.829], [5.638, 2.512, 8.396], [2.283, 4.724, 10.019], [5.895, 9.975, 11.601], [4.405, 6.285, 12.713], [9.755, 3.304, 11.593], [4.597, 10.316, 5.831], [0.81, 0.624, 8.263], [6.348, 6.304, 9.137], [2.321, 3.197, 10.624], [4.07, 6.38, 14.264], [2.168, 0.381, 9.153], [7.698, 5.417, 9.132], [3.819, 9.658, 16.287], [0.407, 6.439, 10.557], [8.861, 5.425, 19.1], [9.739, 4.009, 13.057], [7.218, 9.356, 19.689], [2.105, 1.554, 22.936], [2.274, 0.714, 19.205], [7.689, 5.801, 15.181], [3.854, 7.953, 23.368], [3.854, 10.76, 23.309], [7.353, 10.762, 23.316], [7.356, 2.703, 23.367], [3.855, 5.51, 23.314], [9.26, 1.659, 17.006], [9.257, 4.283, 17.511], [3.856, 4.355, 19.752], [9.095, 5.557, 21.36], [1.915, 1.552, 17.27], [9.104, 8.278, 21.553], [9.104, 1.556, 22.939], [5.603, 10.805, 21.355], [6.706, 1.843, 18.745], [0.931, 7.584, 16.441], [5.657, 10.626, 19.223], [1.855, 4.167, 17.677], [2.105, 6.804, 22.941], [3.651, 6.151, 17.374], [7.739, 10.865, 15.251], [9.094, 10.805, 21.355], [5.812, 4.15, 17.301], [7.352, 5.512, 23.322], [5.604, 5.556, 21.36], [5.606, 1.555, 22.94], [9.61, 7.383, 18.72], [5.55, 3.467, 19.09], [0.682, 1.818, 19.487], [3.854, 2.701, 23.366], [0.355, 4.141, 21.841], [0.272, 2.902, 17.923], [2.175, 5.338, 19.253], [2.102, 5.552, 21.358], [6.49, 10.223, 13.103], [3.856, 9.39, 21.838], [2.105, 3.026, 21.549], [5.605, 8.278, 21.555], [2.102, 10.801, 21.354], [5.774, 6.203, 16.713], [7.212, 1.692, 16.751], [0.352, 10.76, 23.306], [0.356, 7.953, 23.366], [0.29, 4.503, 19.635], [7.306, 2.932, 15.039], [0.355, 9.39, 21.837], [5.105, 1.397, 15.722], [7.355, 4.146, 21.844], [7.722, 8.41, 17.955], [7.356, 7.954, 23.369], [3.855, 4.141, 21.84], [7.437, 6.374, 17.992], [8.114, 7.441, 14.169], [0.356, 2.701, 23.366], [9.103, 6.807, 22.944], [5.607, 3.028, 21.555], [1.598, 7.143, 18.766], [9.759, 10.548, 15.65], [5.606, 6.806, 22.945], [9.105, 3.029, 21.553], [0.354, 5.511, 23.312], [3.877, 9.599, 19.593], [2.91, 0.852, 15.756], [4.148, 1.649, 19.089], [2.105, 8.275, 21.551], [1.385, 9.506, 18.443], [7.354, 9.395, 21.841], [5.084, 3.109, 14.541], [5.787, 9.638, 15.4], [3.423, 8.25, 17.883], [0.528, 4.097, 15.467], [9.552, 8.914, 14.469], [1.151, 8.377, 14.259], [7.317, 4.278, 19.748], [7.851, 1.493, 13.353], [9.61, 9.272, 17.312], [5.534, 7.896, 17.847], [0.964, 2.839, 13.837], [6.55, 10.284, 17.38], [1.867, 5.612, 16.198], [2.451, 6.517, 14.416], [1.278, 10.313, 15.205], [5.947, 2.643, 12.684], [8.96, 4.222, 15.219], [4.566, 5.016, 15.031], [9.904, 1.537, 14.233], [4.954, 7.458, 15.085]]}, "run_times": ["melt and quench of 2 cells with the learned potential PET-MAD, 64 runs (164 atoms): 2,206 to 5,253 s each on 4 vCPUs (AMD EPYC, Intel Xeon).", "r²SCAN relaxation, 128 runs (164 atoms): 121 to 874 s each on 16 vCPUs (AMD EPYC, Intel Xeon).", "HSE06 single point, 4 runs (164 atoms): 380 to 559 s each on 16 vCPUs (AMD EPYC)."]}